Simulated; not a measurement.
{"formula": "Sc2MoIr5B2", "space_group": "P4/mbm", "property": "relaxed structure and formation energy", "method": {"name": "r²SCAN", "program": "our DFT code", "known_error": "On alloys and other crystals with few anions or none in our tests, it missed measured formation enthalpies by 0.05 eV per atom and volumes by 1.5% on average. Its competing phases and elements may have used any of our builds. Put on one zero, their energies agreed within 0.13 meV per atom in nine of ten, but about one magnetic run in fifty ended in another state."}, "notes": ["A learned potential took the relaxation's first steps, and DFT finished it. No distortion of lower symmetry was looked for, except any that an order of spins or orbitals brings, so the crystal may be unstable against one.", "The values with spin–orbit coupling rest on a further run, with no atom moved. All the others leave it out. In our tests on six compounds, our DFT code and VASP differed by 0.01 eV per atom on average in the coupling's effect on the formation energy.", "The hull is built from a list of measured and predicted phases of these elements, in the same method. Most of those were relaxed by a learned potential and then loosely by DFT, which in a few left the potential's cell as it was.", "In our tests the cohesive energies of 22 transition metals missed by 0.4 eV per atom on average, and a compound carries its elements' errors in proportion.", "The states at the Fermi level are averaged over about 0.1 eV.", "A label such as Ir1 counts that element's sites, in the structure's order.", "Our list of phases has no other structure of this formula, so none was compared."], "structure": {"cell": {"a": 9.394, "c": 3.125}, "sites": [["Sc", "4g", 0.1772, 0.6772, 0], ["Mo", "2a", 0, 0, 0], ["Ir", "2c", 0, 0.5, 0.5], ["Ir", "8j", 0.0715, 0.2226, 0.5], ["B", "4g", 0.3797, 0.8797, 0]], "relaxed_in": "r²SCAN", "before_relaxation": {"source": "a calculated one from the Alexandria database", "space_group": "P4/mbm", "cell": {"a": 9.428, "c": 3.163}, "sites": [["Sc", "4g", 0.177, 0.677, 0], ["Mo", "2a", 0, 0, 0], ["Ir", "2c", 0, 0.5, 0.5], ["Ir", "8j", 0.0715, 0.222, 0.5], ["B", "4g", 0.3799, 0.8799, 0]]}}, "values": {"formation_energy_eV_per_atom": -0.711, "energy_above_hull_meV_per_atom": 87, "cohesive_energy_eV_per_atom": 6.88, "band_gap_eV": 0.0, "states_at_fermi_level_per_eV_per_atom": 0.45, "unenhanced_sommerfeld_coefficient_mJ_per_K2_per_mol_of_atoms": 1.06, "density_g_per_cm3": 14.07, "volume_Å3_per_atom": 13.79, "magnetic_order": "none", "formation_energy_with_spin_orbit_eV_per_atom": -0.696, "band_gap_with_spin_orbit_eV": 0.0, "states_at_fermi_level_with_spin_orbit_per_eV_per_atom": 0.47, "dimensions_of_bonding": 3, "is_polar": false, "nearest_neighbours_Å": {"Ir–B": 2.2, "Sc–B": 2.69, "Mo–Ir": 2.7}, "neighbours": {"Sc": "3 B (1 at 2.69 and 2 at 2.85 Å), 10 Ir (2 at 2.83, 4 at 2.86 and 4 at 2.96 Å), 2 Sc at 3.12 Å and 2 Mo at 3.46 Å", "Mo": "8 Ir at 2.70 Å, 2 Mo at 3.12 Å and 4 Sc at 3.46 Å", "Ir1": "4 B at 2.23 Å, 4 Ir at 2.69 Å and 4 Sc at 2.83 Å", "Ir2": "2 B at 2.20 Å (91° apart), 6 Ir (2 at 2.69 to 2.74 and 4 at 3.11 to 3.12 Å), 2 Mo at 2.70 Å and 4 Sc (2 at 2.86 and 2 at 2.96 Å)", "B": "6 Ir (4 at 2.20 and 2 at 2.23 Å) and 3 Sc (1 at 2.69 and 2 at 2.85 Å)"}, "lowest_mixture_of_other_formulas": [{"formula": "Sc2Ir6B", "space_group": "Fm-3m", "share_of_atoms": 0.514, "formation_energy_eV_per_atom": -0.825, "structure_is_from": "OQMD"}, {"formula": "Sc3Ir5B2", "space_group": "P4/mbm", "share_of_atoms": 0.286, "formation_energy_eV_per_atom": -0.961, "structure_is_from": "the Materials Project"}, {"formula": "MoB", "space_group": "I4_1/amd", "share_of_atoms": 0.171, "formation_energy_eV_per_atom": -0.525, "structure_is_from": "the Materials Project"}, {"formula": "MoIr", "space_group": "Pmma", "share_of_atoms": 0.029, "formation_energy_eV_per_atom": -0.34, "structure_is_from": "the Materials Project"}], "energy_above_that_mixture_meV_per_atom": 87}, "notes_on_the_results": {"notes": ["The formation energy is relative to hcp Sc (ferromagnetic in r²SCAN, unlike the real metal; the moments lower that metal by about 40 meV per Sc atom), bcc Mo, fcc Ir and α-rhombohedral B.", "No lower state came from starting with parallel or opposed spins. The first, coarse run had moments, which died in the relaxation."]}, "run_times": {"relaxation_and_ground_state": ["The learned potential PET-MAD, first guess at the structure, which DFT may not use (20 atoms): 10 s on 4 vCPUs (Intel Xeon).", "Our DFT code, r²SCAN single point, 6 runs (20 atoms): from 17 s (112 k-points, light settings) to 40 s (112 k-points, spin-polarised, light settings) on 4 vCPUs (Intel Xeon), summing to 2.9 min.", "Our DFT code, r²SCAN single point, 5 runs: from 7 s (20 atoms, 112 k-points, spin-polarised, light settings) to 83 s (40 atoms, 72 k-points, spin-polarised, light settings) on 16 vCPUs, summing to 3.3 min.", "Our DFT code, r²SCAN relaxation, 2 runs (20 atoms, 144 k-points, spin-polarised, 8 steps): 33 s to 1.7 min each on 16 vCPUs.", "Our DFT code, r²SCAN single point with band energies (20 atoms, 162 k-points, bands at 108 k-points): 19 s on 16 vCPUs (Intel Xeon).", "Our DFT code, r²SCAN single point with density of states (20 atoms, 81 k-points, 648-point k-mesh for the density of states): 19 s on 16 vCPUs (Intel Xeon).", "Our DFT code, r²SCAN+SOC single point with density of states (20 atoms, 81 k-points, 648-point k-mesh for the density of states): 77 s on 16 vCPUs (Intel Xeon).", "Together these used 2.2 vCPU-hours."]}}